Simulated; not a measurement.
{"formula": "Rb3NiO2", "space_group": "P4_2/mnm", "property": "magnetocrystalline anisotropy and orbital moments", "method": {"name": "r²SCAN with spin–orbit coupling, by second variation with a local stand-in for r²SCAN's exchange–correlation kernel in the spins' response", "program": "dft", "known_error": "Our tests hardly cover such a crystal, and so don't give its error."}, "notes": ["These values belong to the calculated collinear order, which may well not be the real one, and another order would have others.", "Orbital moments are means over a site's atoms, within atomic spheres, in second variation, and positive where parallel to the atom's spin.", "None of the insulators with first-row d³ or high-spin d⁵ ions that we set against measurement had a measured anisotropy over 0.3 meV per magnetic atom. Where the calculated one was larger, PBE and r²SCAN have differed by as much as a factor of two or three.", "The finest k-mesh has 432 points, with 156 empty bands and a smearing of 0.05 eV.", "The anisotropy is for 0 K, and includes the dipolar energy. We haven't tested the orbital moments against measurements.", "The remaining notes are on the crystal's structure and ground state.", "Without a U, the gap in r²SCAN+rVV10 of a compound with moments on an open d shell can be several times too narrow.", "r²SCAN+rVV10 can choose the wrong magnetic order, or give one to a crystal that really has none."], "caution": "Some of these results are doubtful; see the notes after them.", "values": {"anisotropy_constant_MJ_per_m3": 0.36, "anisotropy_energy_meV_per_magnetic_atom": 0.32, "easy_axis": "c", "direction_is_clear_of_the_known_error": null, "spin_magnetisation_T": 0.08, "orbital_moments_μB": {"spins along c": {"Ni": 0.043, "O": 0.0}, "spins along a": {"Ni": 0.059, "O": 0.004}}}, "structure": {"cell": {"a": 6.265, "c": 7.146}, "sites": [["Rb", "2a", 0, 0, 0], ["Rb", "4d", 0, 0.5, 0.25], ["Ni", "2b", 0, 0, 0.5], ["O", "4f", 0.3023, 0.3023, 0]], "relaxed_in": "r²SCAN+rVV10", "starting_structure": "a calculated one from the Materials Project"}, "ground_state": {"method": "r²SCAN+rVV10", "program": "dft", "energy_above_hull_meV_per_atom": 0, "magnetic_order": "ferromagnetic", "kind_of_order_is_decided_in_this_method": false}, "notes_on_the_results": {"notes": ["These values may be far off, even in sign, since it is an insulator whose Ni has 4 of one spin's d orbitals, and 3 of the other's, over 80% full.", "Spin–orbit coupling is added to the collinear state by second variation. In r²SCAN the spin moments within atomic spheres are Ni 0.81, O 0.10 μB. Without spin–orbit coupling, and on a rough k-mesh, the gap is about 0.7 eV.", "The easy axis comes out as c. Spins at right angles to it, along a, cost 0.316 meV per magnetic atom more, so K = 0.361 MJ/m³. In our tests on insulators semilocal functionals have missed by as much as this K, so which direction is easiest is in some doubt.", "In meV per magnetic atom, the energy along a less that along c is made of +0.318 from spin–orbit coupling in second variation and −0.003 from the dipolar fields of every atom's moment, an anion's too (without a sample's shape). Half the change in each element's spin–orbit energy is Rb −0.006, Ni +0.299, O +0.020. That splits what two elements cause together equally between them, and would add up to the first part if second order were exact.", "The anisotropy field 2|K|/M would be 10.9 T and the hardness 8.10, but no field, magnetic hardness or energy product is given as a value where μ₀M is under 0.2 T.", "The DFT code's own check of how the spins respond is poor here, so second variation may be far off a self-consistent result.", "The remaining notes are on the crystal's structure and ground state.", "The magnetic order is undecided, since the lowest states are too close to rank with confidence.", "The gap depends on the order: in r²SCAN+rVV10 and on the same k-points, another state, with opposed spins and no net moment, has a gap that is 0.15 eV wider."]}, "run_times": {"this_property": ["r²SCAN single point with force-theorem magnetic anisotropy (12 atoms, 54 k-points, spin-polarised): 48 s on 4 vCPUs (AMD EPYC).", "r²SCAN single point with force-theorem magnetic anisotropy (12 atoms, 54 k-points, 432-point k-mesh for the non-self-consistent bands, spin-polarised): 42 s on 16 vCPUs (AMD EPYC).", "pymatgen, Ewald sums of magnetic dipoles: 1 s on 4 vCPUs (AMD EPYC).", "Together these used 14 vCPU-minutes."]}}